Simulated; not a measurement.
{"formula": "Ba2Mn3Sb2O2", "space_group": "I4/mmm", "property": "altermagnetism and spin splitting", "method": {"name": "r²SCAN", "program": "dft", "known_error": "Its classing of a given order agreed with a second analysis for all 137 antiferromagnets in our tests, so it is as sure as the calculated order and structure."}, "notes": ["These values belong to the calculated collinear order, which may well not be the real one, and another order would have others.", "The values leave out spin–orbit coupling.", "The remaining notes are on the crystal's structure and ground state.", "r²SCAN can give a metal moments that are too large, or that the real one lacks, and can choose the wrong order.", "r²SCAN's large moments on Mn made several metals' volumes over 5% too large in our tests."], "caution": "The crystal's structure or ground state is in some doubt; see the notes after the results.", "structure": {"cell": {"a": 4.338, "c": 20.978}, "sites": [["Ba", "4e", 0, 0, 0.4176], ["Mn", "2a", 0, 0, 0], ["Mn", "4d", 0, 0.5, 0.25], ["Sb", "4e", 0, 0, 0.1706], ["O", "4c", 0, 0.5, 0]], "relaxed_in": "r²SCAN", "starting_structure": "a calculated one from the Materials Project"}, "values": {"is_altermagnet": false, "largest_spin_moment_within_a_sphere_μB": 4.1}, "measured": ["Measured: ordered moment 3.617 μB (tetragonal layered 2322-type, single crystal, for Mn, 6 K, single-crystal neutron diffraction).", "Measured: ordered moment 3.56 μB (single crystal, for Mn, 6 K, single-crystal neutron diffraction)."], "ground_state": {"method": "r²SCAN", "program": "dft", "energy_above_hull_meV_per_atom": 7, "magnetic_order": "antiferromagnetic"}, "notes_on_the_results": {"notes": ["In the calculated order, spins are opposed in all of the Mn2–Mn2 pairs at 3.07 Å and in none of the Mn1–Mn1 pairs at 4.34 Å. An element's sites are numbered as they come in the structure. The real crystal's pattern can be another.", "It isn't an altermagnet, since a translation takes one spin's atoms to the other's, which makes the two spins' bands the same at every k-point. None of the orders that were searched is one.", "The remaining notes are on the crystal's structure and ground state.", "In its magnetic order, a distortion shifts atoms by up to 0.01 Å, which is averaged out in the structure that is given.", "The ground state's bands, in r²SCAN, touch or overlap only slightly, and that functional can close a real gap."]}}